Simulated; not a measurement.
{"material": "amorphous Sn₇₃Zn₂₇ oxide", "nominal_atomic_percent": {"O": 63.37, "Sn": 26.74, "Zn": 9.89}, "how_its_cells_were_made": "The learned potential PET-MAD-S 1.6 cooled 6 melts of about 101 atoms (starting temperature 3300 to 3800 K) at 73 to 85 K/ps, with its pressure corrected to DFT's, to 45% of their starting temperature, and then to 300 K in a few ps. VASP, in r²SCAN+rVV10 without spin, then relaxed each glass's atoms and volume at 0 K. Springs kept the hot anions from pairing. So fast a quench leaves more disorder than a real glass has, and the composition may really crystallise or unmix.", "cell": "Number 3 of 6. One cell's values scatter about the glass's.", "atoms_in_the_cell": {"O": 64, "Sn": 27, "Zn": 10}, "structure": {"method": "A learned potential's quench, last relaxed in r²SCAN+rVV10 by our DFT code.", "cubic_cell_side_angstrom": 10.764, "positions_angstrom": {"O": [[5.02, 0.35, 9.39], [6.81, 3.84, 5.68], [0.69, 1.66, 6.9], [5.83, 7.93, 2.15], [9.39, 6.73, 8.81], [10.73, 9.85, 8.3], [8.25, 7.83, 0.13], [5.6, 3.03, 2.0], [4.05, 3.45, 4.9], [9.84, 6.52, 3.69], [2.47, 4.58, 3.11], [9.3, 5.19, 6.47], [6.71, 1.59, 3.74], [9.27, 2.87, 5.08], [6.23, 5.57, 0.31], [0.74, 8.58, 2.78], [3.2, 9.9, 4.03], [1.41, 5.99, 8.08], [2.51, 0.99, 9.12], [8.7, 2.2, 1.53], [6.83, 2.35, 10.51], [1.72, 1.67, 3.99], [8.86, 2.19, 7.65], [7.43, 4.36, 8.81], [7.54, 4.53, 3.07], [10.45, 3.93, 8.7], [10.15, 7.78, 6.22], [6.73, 6.61, 8.05], [2.88, 3.06, 7.5], [0.97, 5.49, 1.12], [2.73, 9.34, 10.14], [10.31, 0.51, 2.97], [3.9, 6.47, 9.39], [5.2, 10.64, 1.3], [0.4, 7.6, 10.31], [0.35, 9.92, 5.12], [3.17, 7.82, 1.61], [4.23, 5.5, 6.81], [1.9, 4.11, 9.89], [2.17, 10.57, 1.58], [6.19, 1.3, 7.34], [3.67, 2.35, 0.45], [7.45, 6.55, 5.3], [5.21, 5.58, 3.73], [1.16, 3.99, 5.61], [5.79, 9.55, 4.47], [1.78, 6.57, 4.78], [7.73, 10.35, 10.05], [5.54, 8.28, 10.26], [10.47, 9.88, 0.42], [5.38, 9.19, 7.29], [8.15, 8.94, 7.94], [3.6, 0.75, 6.35], [4.37, 7.55, 5.06], [2.57, 8.76, 7.0], [0.85, 2.46, 1.42], [10.11, 1.64, 9.94], [8.35, 0.2, 5.87], [10.24, 4.19, 3.18], [3.9, 4.94, 0.86], [4.81, 3.65, 8.89], [8.2, 8.68, 3.92], [7.69, 10.45, 2.05], [9.17, 4.83, 10.74]], "Sn": [[6.69, 10.36, 8.28], [6.82, 9.17, 0.73], [6.15, 7.47, 4.12], [5.31, 3.7, 0.08], [10.29, 1.03, 1.04], [3.1, 4.91, 8.38], [0.29, 5.6, 9.8], [1.46, 8.71, 0.83], [8.71, 4.86, 4.61], [10.12, 8.38, 4.31], [4.01, 9.48, 5.81], [6.81, 1.47, 1.63], [5.85, 3.62, 3.91], [10.34, 3.41, 6.75], [3.52, 5.54, 4.87], [1.39, 10.53, 3.5], [4.29, 1.69, 8.07], [3.54, 0.34, 0.06], [2.27, 3.79, 1.16], [2.39, 2.37, 5.68], [9.55, 8.91, 9.59], [8.47, 7.08, 7.01], [8.66, 2.96, 9.48], [4.53, 6.83, 0.53], [0.83, 5.68, 3.17], [7.72, 6.09, 9.86], [7.51, 10.53, 4.17]], "Zn": [[4.25, 9.3, 2.57], [10.19, 0.07, 6.7], [8.94, 4.14, 1.74], [1.9, 9.87, 8.44], [1.28, 7.33, 6.66], [10.65, 2.38, 3.7], [7.63, 2.08, 6.17], [1.04, 2.24, 9.0], [4.96, 7.63, 8.3], [6.12, 4.74, 7.31]]}}, "density": {"method": "The volume that VASP's r²SCAN+rVV10 gave after the learned potential's quench.", "known_error": "It was 4% from the measured density (root mean square) in 45 oxide glasses and dense films.", "g_per_cm3": 6.5}, "thermal_conductivity": {"method": "Calculated by the harmonic theory of Allen and Feldman, in r²SCAN+rVV10 without spin, by our plane-wave PAW DFT code. That relaxed the cell's atoms again at its volume, to 0.003 eV/Å, and found its force constants by perturbation theory, at 500 eV and Γ. They were interpolated to 4×4×4 wavevectors, with the long-ranged forces of the Born charges. A mode's diffusivity sums its couplings to the others by the heat flux, and we gave that sum's delta function a Gaussian's standard deviation of 1 meV, which is four spacings of the lower half of the modes. The modes have Bose–Einstein statistics, and the structure is frozen at every temperature. Anharmonicity, the long free paths of sound waves, any electrons' heat and a film's interfaces are left out.", "known_error": "It usually reads low, and it failed its check on films. For about 55 bulk oxide glasses at room temperature, it gave a median 0.8 of the measured value, and 0.65 to 1.1 for eight in ten. About a quarter of those were measured as diffusivities, which we multiplied by our own heat capacities. For 19 oxide and nitride films the median was 0.8 too, but that range was 0.5 to 1.6, and it predicted the changes between one laboratory's films no better than assuming none. In–Zn and In–Ga–Zn oxides read 0.45 to 0.75, and no oxide of Hf or Zr could be checked. Other temperatures are nearly unchecked, and the cold values can be much lower still, as Si₃N₄'s was at 100 K.", "at_300_k_w_per_m_k": 0.821, "along_x_y_and_z_at_300_k_w_per_m_k": [0.848, 0.807, 0.808], "by_temperature_w_per_m_k": {"100 K": 0.439, "150 K": 0.589, "200 K": 0.694, "250 K": 0.769, "300 K": 0.821, "400 K": 0.885, "500 K": 0.921, "600 K": 0.942}}, "dielectric_response": {"method": "Perturbation theory in r²SCAN+rVV10 by our DFT code, on a shifted 2×2×2 mesh, with the ions' part from the harmonic modes at Γ. One soft mode can dominate that part in a cell.", "known_error": "These weren't themselves checked against measurements. In 356 oxide cells both constants were a median 2% above those of a method in VASP, whose static constant erred by about 25% against measured oxides. That one was 1.6 to 1.8 times too high for five of nine films with much La or Zr, and only 0.4 to 0.6 of the four highest measured constants, those of Nb₂O₅, SrTa₂O₆, LaLuO₃ and a bismuth borate.", "electronic_dielectric_constant": 4.33, "static_dielectric_constant": 15.6, "mean_born_charges_e": {"O": -2.09, "Sn": 4.11, "Zn": 2.26}}, "run_times": ["r²SCAN+rVV10 relaxation, perturbation theory with a field and Allen–Feldman sums in our DFT code (101 atoms): 683 s on 16 vCPUs (AMD EPYC)."]}